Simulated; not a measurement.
{"formula": "ZrPt2", "space_group": "Pnma", "property": "electric field gradients and quadrupole couplings", "method": {"name": "r²SCAN", "program": "dft", "known_error": "These runs use's own PAW data, which differ from the ground state's."}, "notes": ["The gradients are for atoms at rest. Vzz is the tensor's principal value of largest size. A coupling is the size of eQVzz/h, for the isotope's tabulated quadrupole moment Q (Stone, IAEA, INDC(NDS)-0833, 2021). A site's number counts its element's sites in the structure's order.", "Spin–orbit coupling is left out, which can move the gradients at and beside Pt. In our tests it moved some heavy elements' by next to nothing, and Bi's in Bi₂Se₃ by over half."], "caution": "Some of these results are doubtful; see the notes after them.", "structure": {"cell": {"a": 5.725, "b": 4.141, "c": 8.674}, "sites": [["Zr", "4c", 0.1587, 0.25, 0.1058], ["Pt", "4c", 0.121, 0.25, 0.7656], ["Pt", "4c", 0.148, 0.25, 0.4281]], "relaxed_in": "r²SCAN", "starting_structure": "a calculated one from the Alexandria database"}, "values": {"sites": {"Zr": {"Vzz_1e21_V_per_m2": -3.48, "asymmetry": 0.85, "isotope": "91Zr", "quadrupole_coupling_size_MHz": 14.8, "highest_NQR_line_MHz": 4.01}, "Pt1": {"Vzz_1e21_V_per_m2": -6.76, "asymmetry": 0.67, "Vzz_axis": "at 88° to its shortest bond (to Zr)"}, "Pt2": {"Vzz_1e21_V_per_m2": -6.01, "asymmetry": 0.7, "Vzz_axis": "at 28° to its shortest bond (to Zr)"}}}, "ground_state": {"method": "r²SCAN", "program": "dft", "energy_above_hull_meV_per_atom": 60, "magnetic_order": "none"}, "notes_on_the_results": {"notes": ["By Löwdin's projections in the DFT code, Pt1's d orbitals hold 8.96 electrons, and dxy + dx²−y² − (dxz + dyz)/2 − dz² is −0.03, with z along the axis of Vzz; Pt2's d orbitals hold 8.95 electrons, and dxy + dx²−y² − (dxz + dyz)/2 − dz² is −0.01, with z along the axis of Vzz. These counts move charge from anions to cations, so they compare only between sites with like neighbours, and to about 0.03 electron. A positive imbalance makes Vzz more positive, but uneven p orbitals, which aren't counted, often outweigh it.", "The gradient at Pt1 and Pt2 is what is left of large parts that cancel.", "At Zr, a coarser mesh of k-points may change the gradient by up to a quarter, or by 0.04 × 10²¹ V/m² where it is small.", "We haven't compared a gradient at Pt1 and Pt2 with measurement, so the known error doesn't cover it.", "Where the asymmetry is near 1, Vzz's sign and axis say little."]}, "run_times": {"this_property": ["r²SCAN single point with electric field gradients (12 atoms, 880 k-points): 2.2 min on 4 vCPUs (Intel Xeon).", "r²SCAN single point with electric field gradients on a coarser k-mesh as a check (12 atoms, 432 k-points): 23 s on 4 vCPUs (Intel Xeon).", "r²SCAN single point (12 atoms, 432 k-points): 60 s on 4 vCPUs (Intel Xeon).", "Together these used 14 vCPU-minutes."]}}